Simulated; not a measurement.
{"formula": "C4H4CdN6S4", "space_group": "C2/c", "property": "orbital make-up of the electronic states", "method": {"name": "r²SCAN+rVV10, with Löwdin's projections of the states", "program": "our DFT code", "known_error": "In our tests on 61 crystals, our DFT code and VASP agreed within 0.05 eV on a centre and 1 point on a share nine times in ten, but another choice of orbitals often changes a share by 10 to 60% of itself, and typically moves a centre by 0.1 eV, or by 0.3 for an early metal's d and 0.7 for a metal's p."}, "notes": ["Our DFT code projects the states on free atoms' orbitals, made orthogonal by Löwdin's method, and our own script averages over energy, so counts and shares are approximate.", "A shell's centre is the mean energy of the middle 80% of its filled states, over all its element's atoms, and its marks are the means around their 10% and 90% points. Its count includes its share of the bonds, so a formally empty shell has one too.", "In our tests against measurement (in arXiv:1505.05245 and arXiv:2007.11150), r²SCAN put the d states of Zn and Cd 1.6 to 3.2 eV too high.", "Energies are from the valence-band top, and states are counted down to −12 eV, or −17 for Cd 4d. A shell may have gaps between its marks, so its centre is a mean and needn't be a level. Weight in a distant band can pull a mark far out, and the centre too.", "The shares of the highest filled and the lowest empty state are means over any states that are degenerate with them. Those within 0.3 eV can differ, since a flatter band nearby can outweigh that state.", "The rest of the states lies in shells that aren't named, such as most elements' outer s, or in no orbital, as between the atoms. Most metals' empty p shells aren't projected on, so their neighbours' counts and shares take in part of that weight.", "The remaining notes are on the crystal's structure and ground state.", "The gap in r²SCAN+rVV10 is typically 20 to 30% too narrow, by our tests."], "caution": "Some of these results are doubtful; see the notes after them.", "values": {"filled_shells": {"Cd 4d": {"electrons_per_atom": 10.0, "centre_eV": -7.77, "lower_mark_eV": -8.3, "upper_mark_eV": -6.6}, "C 2p": {"electrons_per_atom": 2.1, "centre_eV": -6.04, "lower_mark_eV": -10.0, "upper_mark_eV": -2.2}, "N 2p": {"electrons_per_atom": 3.7, "centre_eV": -5.34, "lower_mark_eV": -10.4, "upper_mark_eV": -1.0}, "H 1s": {"electrons_per_atom": 0.5, "centre_eV": -8.42, "lower_mark_eV": -10.7, "upper_mark_eV": -5.7}, "S 3p": {"electrons_per_atom": 4.2, "centre_eV": -3.25, "lower_mark_eV": -7.5, "upper_mark_eV": -0.7}}, "shares_within_0.3_eV_of_the_valence_band_top_percent": {"N 2p": 57, "S 3p": 29, "C 2p": 10, "Cd 4d": 1, "the rest": 3}, "shares_within_0.3_eV_of_the_conduction_band_bottom_percent": {"C 2p": 40, "N 2p": 21, "S 3p": 19, "the rest": 19}, "shares_of_the_highest_filled_state_percent": {"N 2p": 63, "S 3p": 22, "C 2p": 12, "the rest": 2}, "shares_of_the_lowest_empty_state_percent": {"C 2p": 39, "N 2p": 21, "S 3p": 18, "the rest": 21}}, "structure": {"cell": {"a": 12.344, "b": 10.803, "c": 7.709, "beta": 93.05}, "sites": [["Cd", "4e", 0, 0.0816, 0.25], ["C", "8f", 0.1115, 0.3789, 0.6273], ["C", "8f", 0.1241, 0.1576, 0.58], ["N", "8f", 0.0543, 0.3411, 0.4874], ["N", "8f", 0.0631, 0.2169, 0.4632], ["N", "8f", 0.117, 0.4964, 0.6786], ["H", "8f", 0.0611, 0.4417, 0.1274], ["H", "8f", 0.1635, 0.4811, 0.2856], ["S", "8f", 0.1497, -0.001, 0.0668], ["S", "8f", 0.1789, 0.2578, 0.7397]], "relaxed_in": "r²SCAN+rVV10", "starting_structure": "a measured one from the Crystallography Open Database"}, "ground_state": {"method": "r²SCAN+rVV10", "program": "our DFT code", "energy_above_hull_meV_per_atom": 215, "magnetic_order": "none"}, "notes_on_the_results": {"notes": ["What a shell has below the lowest energy that is counted, as in the 2s bands of N, O and F, is left out, so its count can be short. That limit may run through a band here, so the marks and centres of C 2p, N 2p and H 1s may depend on it."]}, "run_times": {"this_property": ["Our DFT code, r²SCAN+rVV10 single point with density of states (38 atoms, 36 k-points, 392-point k-mesh for the density of states): 45 s on 16 vCPUs (AMD EPYC)."]}}